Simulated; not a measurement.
{"formula": "TiRh3", "space_group": "Pm-3m", "property": "shifts of the vibrations at Γ with pressure", "method": {"name": "harmonic modes at Γ, from force constants by perturbation theory in r²SCAN, in cells with 2% less and more volume, with the shape and atoms relaxed", "program": "The DFT code, with our own scripts for the modes and their slopes", "known_error": "In our only test on a metal, Sb, the slope was nearly twice the measured one, while in 14 insulators without moments, half of 62 measured slopes, all under 10 cm⁻¹ per GPa, were met within 0.4."}, "notes": ["A Grüneisen parameter is −d ln ν/d ln V, and a slope is that times the frequency over the bulk modulus, both at zero pressure and 0 K.", "In our tests, two codes' Grüneisen parameters differed by up to 0.15 for lines above 170 cm⁻¹, and mostly by up to 0.4 for those from 90 to 150, and none under 90 was compared. For a line near 90 cm⁻¹ that pressure softens fast, they were −5.9 and −4.4.", "The k-points can move a metal's low modes far: in our tests a denser mesh raised one by half in one metal, and made a large imaginary one real in another."], "caution": "Some of these results are doubtful; see the notes after them.", "values": {"highest_mode_slope_cm-1_per_GPa": 2.4, "highest_mode_gruneisen_parameter": 2.8, "least_gruneisen_parameter_of_modes_from_50_cm-1": 2.2, "modes": [{"frequency_cm-1": 167, "symmetry": "T2u", "allowed_in": "neither Raman nor infrared", "gruneisen_parameter": 2.2, "slope_cm-1_per_GPa": 1.5, "kinetic_energy_and_motion": "Rh 100%"}, {"frequency_cm-1": 176, "symmetry": "T1u", "allowed_in": "infrared", "gruneisen_parameter": 3.15, "slope_cm-1_per_GPa": 2.2, "kinetic_energy_and_motion": "Ti 78%, Rh 22%"}, {"frequency_cm-1": 220, "symmetry": "T1u", "allowed_in": "infrared", "gruneisen_parameter": 2.8, "slope_cm-1_per_GPa": 2.4, "kinetic_energy_and_motion": "Rh 91%"}], "bulk_modulus_GPa": 252}, "structure": {"cell": {"a": 3.821}, "sites": [["Ti", "1a", 0, 0, 0], ["Rh", "3c", 0, 0.5, 0.5]], "relaxed_in": "r²SCAN", "starting_structure": "a measured one from the Crystallography Open Database"}, "ground_state": {"method": "r²SCAN", "program": "dft", "energy_above_hull_meV_per_atom": 0, "magnetic_order": "none"}, "notes_on_the_results": {"notes": ["If it's really a metal, free electrons largely hide the infrared lines.", "A separate calculation of its harmonic spectrum, by frozen waves, found no imaginary mode at its own wavevectors.", "The remaining notes are on the crystal's structure and ground state.", "Learned potentials relaxed some other structures of this formula and put them higher, and DFT didn't calculate them, so one may still be lower."]}, "run_times": {"this_property": ["r²SCAN relaxation in a fixed cell, 3 runs (4 atoms, 3,456 k-points, 1 step): 5 s each on 4 vCPUs (AMD EPYC), summing to 15 s.", "r²SCAN DFPT Γ-point phonons with their ground state, 3 runs (4 atoms, 3,456 k-points): 81 s to 3.5 min each on 16 vCPUs (AMD EPYC), summing to 8.2 min.", "Together these used 2.2 vCPU-hours."]}}